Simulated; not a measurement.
{"formula": "YMn3Si2", "space_group": "C2/m", "property": "relaxed structure and formation energy", "method": {"name": "r²SCAN", "program": "dft", "known_error": "On magnetic metals in our tests, it missed measured formation enthalpies by 0.08 eV per atom and volumes by 2% on average. Its competing phases and elements may have used any of our builds. Put on one zero, their energies agreed within 0.13 meV per atom in nine of ten, but about one magnetic run in fifty ended in another state."}, "notes": ["A learned potential took the relaxation's first steps, and DFT finished it. No distortion of lower symmetry was looked for, except any that an order of spins or orbitals brings, so the crystal may be unstable against one.", "The hull is built from a list of measured and predicted phases of these elements, in the same method. Most of those were relaxed by a learned potential and then loosely by DFT, which in a few left the potential's cell as it was.", "In our tests the cohesive energies of 22 transition metals missed by 0.4 eV per atom on average, and a compound carries its elements' errors in proportion.", "The states at the Fermi level are averaged over about 0.1 eV.", "A label such as Mn1 counts that element's sites, in the structure's order.", "The formation energy is relative to hcp Y (ferromagnetic in r²SCAN, unlike the real metal; the moments lower that metal by about 40 meV per Y atom), antiferromagnetic δ-Mn (lower in r²SCAN than its usual form) and diamond Si.", "Our list of phases has no other structure of this formula, so none was compared.", "r²SCAN can give a metal moments that are too large, or that the real one lacks, and can choose the wrong order.", "r²SCAN's large moments on Mn made several metals' volumes over 5% too large in our tests."], "structure": {"cell": {"a": 14.846, "b": 3.933, "c": 7.442, "beta": 116.15}, "sites": [["Y", "4i", 0.1484, 0, 0.0647], ["Mn", "4i", 0.0439, 0, 0.3797], ["Mn", "4i", 0.3103, 0, 0.5396], ["Mn", "4i", 0.4109, 0, 0.3333], ["Si", "4i", 0.1942, 0, 0.6969], ["Si", "4i", 0.4777, 0, 0.8262]], "relaxed_in": "r²SCAN", "before_relaxation": {"source": "a calculated one from the Alexandria database", "space_group": "C2/m", "cell": {"a": 14.303, "b": 3.895, "c": 7.129, "beta": 115.48}, "sites": [["Y", "4i", 0.1457, 0, 0.0622], ["Mn", "4i", 0.041, 0, 0.3881], ["Mn", "4i", 0.3067, 0, 0.5293], ["Mn", "4i", 0.4163, 0, 0.3679], ["Si", "4i", 0.1933, 0, 0.6981], ["Si", "4i", 0.4781, 0, 0.8127]]}}, "values": {"formation_energy_eV_per_atom": -0.5, "energy_above_hull_meV_per_atom": 44, "cohesive_energy_eV_per_atom": 4.36, "band_gap_eV": 0.0, "states_at_fermi_level_per_eV_per_atom": 0.68, "unenhanced_sommerfeld_coefficient_mJ_per_K2_per_mol_of_atoms": 1.6, "density_g_per_cm3": 5.28, "volume_Å3_per_atom": 16.25, "magnetic_order": "antiferromagnetic", "kind_of_order_is_decided_in_this_method": true, "net_moment_μB_per_formula_unit": 0.0, "dimensions_of_bonding": 3, "is_polar": false, "nearest_neighbours_Å": {"Si–Si": 2.37, "Mn–Si": 2.42, "Y–Si": 2.97}, "neighbours": {"Y": "7 Si at 2.97 to 3.10 Å and 7 Mn (2 at 3.28, 3 at 3.33 and 2 at 3.36 Å)", "Mn1": "3 Si at 2.43 Å, 7 Mn at 2.64 to 2.79 Å and 2 Y at 3.28 and 3.33 Å [1 more Si at 3.32 Å]", "Mn2": "4 Si (1 at 2.46, 1 at 2.47 and 2 at 2.62 Å), 5 Mn (2 at 2.55, 1 at 2.57 and 2 at 2.79 Å) and 3 Y (1 at 3.28 and 2 at 3.36 Å)", "Mn3": "3 Si (1 at 2.42 and 2 at 2.46 Å), 6 Mn at 2.57 to 2.76 Å and 2 Y at 3.33 Å", "Si1": "6 Mn at 2.43 to 2.62 Å and 3 Y (2 at 2.97 and 1 at 3.10 Å)", "Si2": "1 Si at 2.37 Å, 4 Mn (1 at 2.42, 2 at 2.43 and 1 at 2.46 Å) and 4 Y (2 at 3.06 and 2 at 3.08 Å)"}, "shortest_distances_of_other_pairs_Å": {"Y–Y": 3.93}, "lowest_mixture_of_other_formulas": [{"formula": "YMn4Si2", "space_group": "P4_2/mnm", "share_of_atoms": 0.583, "formation_energy_eV_per_atom": -0.482, "structure_is_by_analogy": true}, {"formula": "YMn2Si2", "space_group": "I4/mmm", "share_of_atoms": 0.417, "formation_energy_eV_per_atom": -0.631, "structure_is_from": "the Materials Project"}], "energy_above_that_mixture_meV_per_atom": 44}, "run_times": {"relaxation_and_ground_state": ["The learned potential PET-OMat, first guess at the structure, which DFT may not use (12 atoms): 11 s on 4 vCPUs (AMD EPYC).", "r²SCAN single point, 2 runs (12 atoms, spin-polarised): 15 s (60 k-points) and 18 s (48 k-points) on 4 vCPUs (AMD EPYC).", "r²SCAN single point, 64 runs (spin-polarised): from 9 s (12 atoms, 240 k-points, light settings) to 66 s (12 atoms, 640 k-points) on 16 vCPUs (AMD EPYC), summing to 23 min.", "r²SCAN relaxation, 8 runs (spin-polarised): from 21 s (12 atoms, 200 k-points, 6 steps) to 83 s (24 atoms, 5×5×5 k-mesh, 7 steps) on 16 vCPUs (AMD EPYC), summing to 5.8 min.", "r²SCAN single point with band energies (12 atoms, 640 k-points, bands at 314 k-points, spin-polarised): 68 s on 16 vCPUs (AMD EPYC).", "Together these used 8.1 vCPU-hours."]}}